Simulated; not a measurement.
{"formula": "BaCo2Sn2O7", "space_group": "C2/m", "property": "infrared spectrum", "method": {"name": "r²SCAN+U (U = 2.3 eV on Co), from the harmonic vibrations at Γ and the Born charges, with those charges from Berry phases, and with the electronic permittivity in PBEsol+U (U = 3.32 eV on Co)", "program": "dft", "known_error": "In our tests of r²SCAN on 200 measured infrared and Raman lines of 41 crystals, half of the frequencies were within 1.6% and nine in ten within 7%, soft ones worst, but no intensity was compared with a measurement; none of those tests was on a magnet."}, "notes": ["By symmetry, the optical modes are 8Ag + 7Bg, seen in Raman spectra alone; and 7Au + 11Bu, seen in infrared spectra alone.", "Only a few kinds of bond are examined in naming a mode's motion, so it may also stretch others.", "The lines are at their harmonic, transverse frequencies. Stability away from Γ wasn't calculated. Intensities are areas, averaged over directions and for a mole of the formula as it's written. A relative one has the largest as 100, and is null where symmetry forbids the line. Brackets give the direction of the field that is absorbed. Only the main shares of the kinetic energy are given.", "The values leave out spin–orbit coupling.", "The remaining notes are on the crystal's structure and ground state.", "In our tests on oxides, the gap in r²SCAN with a U missed measured ones by 0.5 eV on average, and was about as often too wide as too narrow.", "r²SCAN+U can choose the wrong magnetic order, or give one to a crystal that really has none.", "With a U, an order of the d orbitals can distort a crystal far more than it really does."], "caution": "Some of these results are doubtful; see the notes after them.", "structure": {"cell": {"a": 5.888, "b": 5.899, "c": 9.079, "beta": 108.89}, "sites": [["Ba", "2a", 0, 0, 0], ["Co", "4h", 0, 0.2476, 0.5], ["Sn", "4i", 0.3827, 0, 0.7651], ["O", "2b", 0, 0.5, 0], ["O", "4i", 0.2668, 0, 0.5269], ["O", "8j", 0.1266, 0.2485, 0.7565]], "relaxed_in": "r²SCAN+U (U = 2.3 eV on Co)", "starting_structure": "a calculated one from the Alexandria database"}, "values": {"infrared_active_lines": 18, "strongest_line_cm-1": 289, "its_intensity_km_per_mol": 1156, "total_intensity_km_per_mol": 8612, "highest_polar_longitudinal_frequency_cm-1": 771, "lines": [{"frequency_cm-1": 105, "symmetry": "Bu (⊥ b)", "relative_intensity": 6, "raman_active": false, "kinetic_energy": "Ba 69%, Co 23%"}, {"frequency_cm-1": 105, "symmetry": "Au (∥ b)", "relative_intensity": 7, "raman_active": false, "kinetic_energy": "Ba 71%, Co 19%"}, {"frequency_cm-1": 111, "symmetry": "Bg", "relative_intensity": null, "raman_active": true, "kinetic_energy": "Sn 81%"}, {"frequency_cm-1": 112, "symmetry": "Ag", "relative_intensity": null, "raman_active": true, "kinetic_energy": "Sn 84%"}, {"frequency_cm-1": 116, "symmetry": "Bu (⊥ b)", "relative_intensity": 16, "raman_active": false, "kinetic_energy": "Ba 75%"}, {"frequency_cm-1": 151, "symmetry": "Bg", "relative_intensity": null, "raman_active": true, "kinetic_energy": "Co 96%"}, {"frequency_cm-1": 153, "symmetry": "Bu (⊥ b)", "relative_intensity": 0, "raman_active": false, "kinetic_energy": "Co 41%, Sn 40%"}, {"frequency_cm-1": 160, "symmetry": "Au (∥ b)", "relative_intensity": 0, "raman_active": false, "kinetic_energy": "Co 43%, Sn 41%"}, {"frequency_cm-1": 209, "symmetry": "Bu (⊥ b)", "relative_intensity": 41, "raman_active": false, "kinetic_energy": "Co 75%, O 15%", "motion": "stretches Co–O"}, {"frequency_cm-1": 209, "symmetry": "Bg", "relative_intensity": null, "raman_active": true, "kinetic_energy": "Co 73%, O 26%"}, {"frequency_cm-1": 212, "symmetry": "Ag", "relative_intensity": null, "raman_active": true, "kinetic_energy": "Sn 42%, Co 35%, O 23%"}, {"frequency_cm-1": 218, "symmetry": "Ag", "relative_intensity": null, "raman_active": true, "kinetic_energy": "Sn 39%, Co 36%, O 25%"}, {"frequency_cm-1": 221, "symmetry": "Au (∥ b)", "relative_intensity": 29, "raman_active": false, "kinetic_energy": "O 95%"}, {"frequency_cm-1": 223, "symmetry": "Bu (⊥ b)", "relative_intensity": 30, "raman_active": false, "kinetic_energy": "O 94%"}, {"frequency_cm-1": 251, "symmetry": "Bu (⊥ b)", "relative_intensity": 61, "raman_active": false, "kinetic_energy": "O 88%"}, {"frequency_cm-1": 257, "symmetry": "Au (∥ b)", "relative_intensity": 40, "raman_active": false, "kinetic_energy": "O 93%"}, {"frequency_cm-1": 262, "symmetry": "Bg", "relative_intensity": null, "raman_active": true, "kinetic_energy": "O 89%"}, {"frequency_cm-1": 263, "symmetry": "Au (∥ b)", "relative_intensity": 16, "raman_active": false, "kinetic_energy": "O 97%", "motion": "stretches Co–O"}, {"frequency_cm-1": 267, "symmetry": "Ag", "relative_intensity": null, "raman_active": true, "kinetic_energy": "O 73%, Co 16%"}, {"frequency_cm-1": 268, "symmetry": "Bg", "relative_intensity": null, "raman_active": true, "kinetic_energy": "O 83%", "motion": "stretches Co–O"}, {"frequency_cm-1": 289, "symmetry": "Bu (⊥ b)", "relative_intensity": 100, "raman_active": false, "kinetic_energy": "O 66%, Sn 31%"}, {"frequency_cm-1": 403, "symmetry": "Bu (⊥ b)", "relative_intensity": 93, "raman_active": false, "kinetic_energy": "O 85%", "motion": "stretches Co–O"}, {"frequency_cm-1": 417, "symmetry": "Au (∥ b)", "relative_intensity": 93, "raman_active": false, "kinetic_energy": "O 84%, Co 16%", "motion": "stretches Co–O"}, {"frequency_cm-1": 422, "symmetry": "Ag", "relative_intensity": null, "raman_active": true, "kinetic_energy": "O 93%", "motion": "stretches Co–O"}, {"frequency_cm-1": 454, "symmetry": "Bg", "relative_intensity": null, "raman_active": true, "kinetic_energy": "O 91%", "motion": "stretches Co–O"}, {"frequency_cm-1": 460, "symmetry": "Ag", "relative_intensity": null, "raman_active": true, "kinetic_energy": "O 91%", "motion": "stretches Co–O"}, {"frequency_cm-1": 553, "symmetry": "Ag", "relative_intensity": null, "raman_active": true, "kinetic_energy": "O 87%", "motion": "stretches Sn–O"}, {"frequency_cm-1": 561, "symmetry": "Bu (⊥ b)", "relative_intensity": 30, "raman_active": false, "kinetic_energy": "O 94%", "motion": "stretches Sn–O"}, {"frequency_cm-1": 591, "symmetry": "Au (∥ b)", "relative_intensity": 69, "raman_active": false, "kinetic_energy": "O 96%", "motion": "stretches Sn–O"}, {"frequency_cm-1": 592, "symmetry": "Bu (⊥ b)", "relative_intensity": 67, "raman_active": false, "kinetic_energy": "O 96%", "motion": "stretches Sn–O"}, {"frequency_cm-1": 594, "symmetry": "Bg", "relative_intensity": null, "raman_active": true, "kinetic_energy": "O 96%", "motion": "stretches Sn–O"}, {"frequency_cm-1": 597, "symmetry": "Ag", "relative_intensity": null, "raman_active": true, "kinetic_energy": "O 96%", "motion": "stretches Sn–O"}, {"frequency_cm-1": 737, "symmetry": "Bu (⊥ b)", "relative_intensity": 46, "raman_active": false, "kinetic_energy": "O 96%", "motion": "stretches Sn–O"}]}, "ground_state": {"method": "r²SCAN+U", "program": "dft", "energy_above_hull_meV_per_atom": 49, "magnetic_order": "antiferromagnetic"}, "notes_on_the_results": {"notes": ["HSE06 gave no electronic permittivity. The response to a field didn't converge with the k-points of our usual mesh, and no finer one was run. So PBEsol stood in for HSE06, with a U of 3.32 eV on Co. In our tests PBEsol+U's value was 8 to 34% above HSE06's in seven magnets, and 81% in one with a narrow gap, so it doesn't compare well with another crystal's in HSE06.", "The second strongest line, at 403 cm⁻¹, is 93% as strong as the strongest, so a small error could make them change places.", "The Born charges, as means over directions and each element's atoms, are 2.74 for Ba, 2.20 for Co, 4.34 for Sn and −2.26 for O. A line's dipole needn't follow from the mean Born charges, since their principal values run from −3.42 to −1.51 for O.", "The remaining notes are on the crystal's structure and ground state.", "The crystal's structure is within 0.1 Å of space group I4/mmm.", "The crystal's relaxation began in space group I4/mmm with 12 atoms in the primitive cell, and didn't keep that symmetry."]}, "run_times": {"this_property": ["r²SCAN+U finite-difference Γ-point phonons with their ground state (24 atoms, 60 k-points, spin-polarised): 42 min on 16 vCPUs (Intel Xeon).", "r²SCAN+U single point with Berry-phase polarisation, 22 runs (24 atoms, 100 k-points, spin-polarised): 24 s to 2.1 min each on 16 vCPUs, summing to 28 min.", "HSE06 single point (24 atoms, 12 k-points, spin-polarised): 3.6 min on 16 vCPUs (Intel Xeon).", "HSE06 DFPT permittivity and Born charges with their ground state (24 atoms, 12 k-points, spin-polarised): 20 min on 32 vCPUs (Intel Xeon).", "PBEsol+U single point, 4 runs (24 atoms, spin-polarised): from 11 s (24 k-points, light settings) to 38 s (36 k-points) on 4 vCPUs (Intel Xeon), summing to 1.7 min.", "PBEsol+U single point (24 atoms, 144 k-points, spin-polarised): 33 s on 16 vCPUs (Intel Xeon).", "PBEsol+U search for the lowest filling of the orbitals, 2 runs (24 atoms, 12 k-points, spin-polarised, light settings): 10 s to 2.9 min each on 4 vCPUs (Intel Xeon).", "PBEsol+U single point with band energies, 2 runs (24 atoms, 144 k-points, spin-polarised): 19 s (bands at 5 k-points) and 65 s (bands at 159 k-points) on 16 vCPUs.", "PBEsol+U DFPT permittivity and Born charges with their ground state (24 atoms, 72 k-points, 480-point k-mesh for the field's response in a reduced basis, spin-polarised): 12 min on 32 vCPUs (Intel Xeon).", "Together these used 37 vCPU-hours."]}}